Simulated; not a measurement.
{"formula": "Cs2PbCdF6", "space_group": "Fm-3m", "property": "refractive index and optical absorption", "method": {"name": "r²SCAN with spin–orbit coupling, by independent particles, with the shift that would give HSE06's gap without the coupling, and without excitons, local fields or phonons", "program": "dft", "known_error": "In our tests it missed 15 measured gaps of compounds of Tl, Pb or Bi by 0.4 eV on average, mostly too low, and eight refractive indices were 4% too high."}, "notes": ["Each transition is smeared by 0.1 eV, which limits how well an onset is placed.", "In our tests on five halides of Tl or Pb, HSE06's gap with the coupling was 0.4 to 1.0 eV narrower than the measured one.", "The remaining notes are on the crystal's structure and ground state.", "Without spin–orbit coupling, the gap in r²SCAN of a halide of Tl or Pb is typically about 10% too narrow.", "With spin–orbit coupling a gap in r²SCAN is usually too narrow, so it needn't be nearer the real one than the gap without."], "values": {"refractive_index_at_long_wavelengths": 1.64, "electronic_permittivity": 2.7, "refractive_index_at_589_nm": 1.67, "abbe_number": 38, "onset_of_direct_absorption_at_1_per_μm_eV": 5.61, "onset_above_band_gap_eV": 0.68, "onset_of_direct_absorption_at_10_per_μm_eV": 5.61, "direct_absorption_at_589_nm_per_μm": 0, "efficiency_of_an_ideal_solar_cell_0.5_μm_thick_by_direct_absorption_percent": 0.0}, "structure": {"cell": {"a": 9.299}, "sites": [["Cs", "8c", 0.25, 0.25, 0.25], ["Pb", "4a", 0, 0, 0], ["Cd", "4b", 0.5, 0.5, 0.5], ["F", "24e", 0.2604, 0, 0]], "relaxed_in": "r²SCAN", "starting_structure": "a calculated one from the Alexandria database"}, "ground_state": {"method": "r²SCAN", "program": "dft", "energy_above_hull_meV_per_atom": 1, "magnetic_order": "none"}, "notes_on_the_results": {"notes": ["Every transition is moved up by 0.90 eV, which without the coupling would make the least direct gap 5.98 eV, as in HSE06. The coupling narrows r²SCAN's least direct gap by 0.37 eV, to 4.71 eV, which the shift makes 5.61 eV. It narrows r²SCAN's band gap by 0.28 eV, and the same change turns the 5.22 eV in HSE06 into 4.93 eV.", "Up to 13 eV, the mean ε₂, smoothed by 0.1 eV, has 5 peaks, of which the lowest in energy and the most prominent are 3.8 at 5.7 eV, 2.6 at 7.6 eV, 1.8 at 8.9 eV and 2.2 at 12.7 eV.", "Without the coupling, by the same functional and shift, absorption would reach 1 per μm at 5.98 eV, which is 0.76 eV above its band gap of 5.22 eV; the index at 589 nm would be 1.65; the Abbe number would be 42.4; a film's efficiency would be 0.0%."]}, "run_times": {"this_property": ["r²SCAN single point (10 atoms, 4×4×4 k-mesh): 5 s on 4 vCPUs (Intel Xeon).", "HSE06 single point with band energies (10 atoms, 3×3×3 k-mesh, bands at 4 k-points): 8 s on 16 vCPUs (AMD EPYC).", "r²SCAN+SOC single point with band energies (10 atoms, 4×4×4 k-mesh, with a search for the band edges over many further k-points): 7 s on 16 vCPUs (AMD EPYC).", "r²SCAN+SOC single point with independent-particle optics (10 atoms, 5×5×5 k-mesh, 30×30×30 k-mesh for the optics, 174 bands): 8.0 min on 16 vCPUs (AMD EPYC).", "r²SCAN single point with independent-particle optics (10 atoms, 5×5×5 k-mesh, 30×30×30 k-mesh for the optics, 87 bands): 63 s on 16 vCPUs (AMD EPYC).", "r²SCAN single point with independent-particle optics (10 atoms, 5×5×5 k-mesh, 87 bands, k·p interpolation between the k-points): 50 s on 4 vCPUs (Intel Xeon).", "Together these used 2.5 vCPU-hours."]}}